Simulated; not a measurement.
{"formula": "ZnBeS2", "space_group": "Cm", "property": "band gap", "method": {"name": "HSE06, without phonons or spin–orbit coupling, but for the values that name the coupling", "program": "dft", "known_error": "In our tests on crystals other than halides to which it gave 4 to 6 eV, HSE06 missed 14 measured band gaps by 0.4 eV on average, nearly always too narrow, and 28 edges of absorption by as much, either way."}, "notes": ["HSE06's band edges were sought on its k-mesh, at points where the ground state's bands lie at or near their edges, and where its own levels pointed to a narrower gap. So a place that symmetry doesn't fix is usually taken from those bands, and is only rough.", "Coordinates of k are in the reciprocal axes of the conventional cell."], "structure": {"cell": {"a": 13.436, "b": 3.61, "c": 6.299, "beta": 117.44}, "sites": [["Zn", "2a", 0, 0, 0], ["Zn", "2a", 0.2419, 0, 0.9095], ["Be", "2a", 0.4931, 0, 0.489], ["Be", "2a", 0.7496, 0, 0.4193], ["S", "2a", 0.049, 0, 0.6937], ["S", "2a", 0.3108, 0, 0.3236], ["S", "2a", 0.569, 0, 0.2543], ["S", "2a", 0.8079, 0, 0.7898]], "relaxed_in": "r²SCAN", "starting_structure": "a calculated one from the Alexandria database"}, "values": {"band_gap_eV": 4.48, "gap_type": "indirect", "valence_top_at": "Γ", "conduction_bottom_at": "near k = (0.27, 0, −0.04)", "least_direct_gap_eV": 4.52, "least_direct_gap_at": "near k = (0.22, 0, −0.03)", "band_gap_with_spin_orbit_eV": 4.47}, "ground_state": {"method": "r²SCAN", "program": "dft", "energy_above_hull_meV_per_atom": 42, "band_gap_eV": 3.83, "magnetic_order": "none"}, "notes_on_the_results": {"notes": ["At their nearest, the two edges' k-points lie 0.13 Å⁻¹ apart.", "The gap with spin–orbit coupling is HSE06's, less the 0.01 eV that the coupling takes from the gap in r²SCAN on this structure."]}, "run_times": {"this_property": ["HSE06 single point with band energies (8 atoms, 45 k-points, bands at 8 k-points): 11 s on 16 vCPUs (AMD EPYC).", "r²SCAN+SOC single point with band energies (8 atoms, 64 k-points, with a search for the band edges over many further k-points): 13 s on 16 vCPUs (AMD EPYC).", "Together these used 6.4 vCPU-minutes.", "Of these, the runs added for a study of the band edges with spin–orbit coupling (methods run: r²SCAN+SOC) used 3.5 vCPU-minutes.", "A calculation may also rest on runs that weren't added for it."]}}